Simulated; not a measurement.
{"formula": "FeVO4", "space_group": "Cmcm", "property": "orbital make-up of the electronic states", "method": {"name": "r²SCAN+U (U = 2.5 eV on Fe and 1 eV on V), with Löwdin's projections of the states", "program": "our DFT code", "known_error": "In our tests on eleven compounds of Cr to Ni, VASP's U, which acts on other orbitals than our DFT code's, gave the d states 1 to 9 points more of the valence edge, in one made the lowest empty state another band's, and moved the d states' centre up by up to 0.4 eV and the anion's p down by up to 0.6 in the five where those were compared, while another choice of orbitals often changes a share by 10 to 60% of itself."}, "notes": ["Our DFT code projects the states on free atoms' orbitals, made orthogonal by Löwdin's method, and our own script averages over energy, so counts and shares are approximate.", "A shell's centre is the mean energy of the middle 80% of its filled states, over all its element's atoms, and its marks are the means around their 10% and 90% points. Its count includes its share of the bonds, so a formally empty shell has one too.", "What a shell has below the lowest energy that is counted, as in the 2s bands of N, O and F, is left out, so its count can be short.", "Energies are from the valence-band top, and states are counted down to −12 eV. A shell may have gaps between its marks, so its centre is a mean and needn't be a level. Weight in a distant band can pull a mark far out, and the centre too.", "The U lowers the filled states of the shell that it acts on and raises the empty ones, so these figures depend on its size.", "The shares of the highest filled and the lowest empty state are means over any states that are degenerate with them. Those within 0.3 eV can differ, since a flatter band nearby can outweigh that state.", "The rest of the states lies in shells that aren't named, such as most elements' outer s, or in no orbital, as between the atoms. Most metals' empty p shells aren't projected on, so their neighbours' counts and shares take in part of that weight.", "The remaining notes are on the crystal's structure and ground state.", "In our tests on oxides, the gap in r²SCAN with a U missed measured ones by 0.5 eV on average, and was about as often too wide as too narrow.", "r²SCAN+U can choose the wrong magnetic order, or give one to a crystal that really has none."], "structure": {"cell": {"a": 5.606, "b": 8.256, "c": 6.191}, "sites": [["Fe", "4a", 0, 0, 0], ["V", "4c", 0, 0.3573, 0.25], ["O", "8f", 0, 0.2382, 0.0341], ["O", "8g", 0.2363, 0.977, 0.25]], "relaxed_in": "r²SCAN+U (U = 2.5 eV on Fe and 1 eV on V)", "starting_structure": "a measured one from the Crystallography Open Database"}, "values": {"filled_shells": {"Fe 3d": {"electrons_per_atom": 5.6, "centre_eV": -5.79, "lower_mark_eV": -6.7, "upper_mark_eV": -1.9}, "V 3d": {"electrons_per_atom": 2.9, "centre_eV": -3.2, "lower_mark_eV": -4.9, "upper_mark_eV": -1.4}, "O 2p": {"electrons_per_atom": 4.9, "centre_eV": -2.45, "lower_mark_eV": -4.8, "upper_mark_eV": -0.7}}, "shares_within_0.3_eV_of_the_valence_band_top_percent": {"O 2p": 83, "Fe 3d": 12, "V 3d": 3, "the rest": 2}, "shares_within_0.3_eV_of_the_conduction_band_bottom_percent": {"Fe 3d": 79, "V 3d": 14, "O 2p": 6, "the rest": 1}, "shares_of_the_highest_filled_state_percent": {"O 2p": 92, "Fe 3d": 7, "V 3d": 1, "the rest": 1}, "shares_of_the_lowest_empty_state_percent": {"Fe 3d": 74, "V 3d": 23, "O 2p": 2, "the rest": 1}}, "ground_state": {"method": "r²SCAN+U", "program": "our DFT code", "energy_above_hull_meV_per_atom": 4, "magnetic_order": "antiferromagnetic"}, "run_times": {"this_property": ["Our DFT code, r²SCAN+U single point with density of states (24 atoms, 60 k-points, 630-point k-mesh for the density of states, spin-polarised): 55 s on 16 vCPUs (AMD EPYC)."]}}